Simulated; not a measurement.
{"formula": "Zn2Ti3O8", "space_group": "R-3m", "property": "band gap under pressure", "method": {"name": "r²SCAN, from cells of slightly less and more volume with the shape and atoms relaxed, at 0 K", "program": "dft", "known_error": "In our tests of r²SCAN on nine mostly stiff crystals without moments, the gap's dE/d ln V was on average 1.0 eV from the measured one and its dE/dP 7 meV per GPa, though a soft crystal's error per GPa can be many times that."}, "notes": ["The remaining notes are on the crystal's structure and ground state.", "The gap in r²SCAN is typically 20 to 30% too narrow, by our tests."], "caution": "Some of these results are doubtful; see the notes after them.", "structure": {"cell": {"a": 5.96, "c": 14.121}, "sites": [["Zn", "6c", 0, 0, 0.3852], ["Ti", "9d", 0.5, 0, 0.5], ["O", "6c", 0, 0, 0.2435], ["O", "18h", 0.1554, 0.8446, 0.0969]], "relaxed_in": "r²SCAN", "starting_structure": "a calculated one from the Materials Project"}, "values": {"gap_slope_with_pressure_meV_per_GPa": 16.6, "gap_slope_with_log_volume_eV": -2.47, "least_direct_gap_slope_with_log_volume_eV": null, "hydrostatic_bulk_modulus_GPa": 149}, "ground_state": {"method": "r²SCAN", "program": "dft", "energy_above_hull_meV_per_atom": 92, "band_gap_eV": 2.38, "magnetic_order": "none"}, "notes_on_the_results": {"notes": ["With 2% less and more volume (steps of 0.02 in ln V), and the shape and atoms relaxed, the pressure changes by +3.10 and −2.85 GPa, which is a bulk modulus of 149 GPa. Each 1% of volume changes a by 0.21% and c by 0.59%.", "The r²SCAN gap changes by +51 meV when squeezed and by −48 meV when stretched, so dE/d ln V is −2.47 eV and dE/dP is 16.6 meV per GPa.", "The least direct gap changes by +19 meV when squeezed and by −30 meV when stretched. Those make no single slope. The squeezed side alone gives a dE/d ln V of −0.95 eV and the stretched side −1.52, and neither counts as a result.", "The remaining notes are on the crystal's structure and ground state.", "The crystal lies 92 meV per atom above another structure of this formula, one from the Materials Project in space group P4_332."]}, "run_times": {"this_property": ["r²SCAN relaxation in a fixed cell, 5 runs (13 atoms, 7×7×7 k-mesh): from 7 s (3 steps) to 10 s (4 steps) on 16 vCPUs (AMD EPYC), summing to 43 s.", "r²SCAN single point with band energies, 3 runs (13 atoms, 4×4×4 k-mesh, bands at 36 k-points): 7 s each on 4 vCPUs (AMD EPYC), summing to 21 s.", "Together these used 13 vCPU-minutes."]}}